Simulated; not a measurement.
{"formula": "Cs2BaCdCl6", "space_group": "Fm-3m", "property": "refractive index and optical absorption", "method": {"name": "r²SCAN+rVV10 by independent particles, moved to HSE06's gap, without excitons, local fields, phonons or spin–orbit coupling", "program": "dft", "known_error": "In our tests on 54 crystals with direct gaps over 1.2 eV, it missed the refractive index measured below the gap by 3% on average, while Abbe numbers were about a quarter too high, and absorption near the edge was often only half the measured."}, "notes": ["The onsets rest on HSE06's gap, which is too narrow in such halides, and leave out excitons, which lower a real edge and so take back part of that error. In our tests on five, that gap lay from 1.5 eV under the measured edge of absorption to 0.3 above it.", "The remaining notes are on the crystal's structure and ground state.", "The gap of a halide in r²SCAN+rVV10 is typically 25 to 35% too narrow, by our tests."], "values": {"refractive_index_at_long_wavelengths": 1.67, "electronic_permittivity": 2.8, "refractive_index_at_589_nm": 1.7, "abbe_number": 43, "onset_of_direct_absorption_at_1_per_μm_eV": 6.22, "onset_above_band_gap_eV": 0.44, "onset_of_direct_absorption_at_10_per_μm_eV": 6.52, "direct_absorption_at_589_nm_per_μm": 0, "efficiency_of_an_ideal_solar_cell_0.5_μm_thick_by_direct_absorption_percent": 0.0}, "structure": {"cell": {"a": 11.104}, "sites": [["Cs", "8c", 0.25, 0.25, 0.25], ["Ba", "4a", 0, 0, 0], ["Cd", "4b", 0.5, 0.5, 0.5], ["Cl", "24e", 0.2659, 0, 0]], "relaxed_in": "r²SCAN+rVV10", "starting_structure": "a calculated one from the Alexandria database"}, "ground_state": {"method": "r²SCAN+rVV10", "program": "dft", "energy_above_hull_meV_per_atom": 62, "magnetic_order": "none"}, "notes_on_the_results": {"notes": ["Every transition is moved up by 0.75 eV, which makes the least direct gap 5.95 eV, as in HSE06. The band gap in HSE06 is 5.78 eV, and without phonons nothing is absorbed between the two.", "The transition across r²SCAN+rVV10's least direct gap, at Γ, is forbidden or nearly so: its Kane energy 2|p|²/m is under 0.01 eV. The first transition at that point whose mean Kane energy is 1 eV or more lies 0.30 eV higher.", "Up to 13 eV, the mean ε₂, smoothed by 0.1 eV, has peaks of 1.8 at 6.8 eV, 4.5 at 8.2 eV and 3.4 at 9.5 eV."]}, "run_times": {"this_property": ["HSE06 single point with band energies (10 atoms, 16 k-points, bands at 2 k-points): 13 s on 16 vCPUs (Intel Xeon).", "r²SCAN+rVV10 single point with independent-particle optics (10 atoms, 4×4×4 k-mesh, 109 bands, k·p interpolation between the k-points): 43 s on 4 vCPUs (Intel Xeon).", "r²SCAN+rVV10 single point with independent-particle optics (10 atoms, 4×4×4 k-mesh, 1 k-point for the optics, 37 empty bands): 31 s on 4 vCPUs (Intel Xeon).", "Together these used 8.4 vCPU-minutes."]}}